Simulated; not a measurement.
{"formula": "Sr2MgSb2", "space_group": "Cmc2_1", "property": "point defect", "of": {"defect": "Al on Mg's site"}, "method": {"name": "HSE06 supercell at one k-point, with the atoms held where r²SCAN+rVV10 left them after a search in PBEsol, and corrected for its size", "program": "VASP 6.6.1, with our DFT code for the band gap and the permittivities, and pydefect 0.10.1 for the correction"}, "notes": ["Charges from +1 to −1 were calculated, in a supercell of 50 atoms whose images lie 12.2 Å apart. There, at one mean-value k-point, away from Γ, VASP relaxed eleven defect structures with PBEsol, and then, with r²SCAN+rVV10, the best at each charge that the defect held. A relaxation stops, often at its first step in the second functional, once it is predicted to gain under 4 meV more in the first or 8 meV in the second, and that gain is counted. One that runs out of steps may have up to 50 meV left. The size correction (after Kumagai and Oba) uses a static permittivity of 13.9 to 14.4 by axis.", "Only the nearest neighbours are listed, so longer bonds may be left out.", "A shallow level's depth isn't the hybrid's own, since the model takes its mass and permittivity from the study in r²SCAN.", "The remaining notes are on the crystal's structure and ground state.", "Without spin–orbit coupling, a narrow gap in r²SCAN+rVV10 of a compound of Sb, Te, Hg or Tl can be too wide as well as too narrow.", "With spin–orbit coupling a gap in r²SCAN+rVV10 is usually too narrow, so it needn't be nearer the real one than the gap without."], "structure": {"cell": {"a": 4.766, "b": 17.834, "c": 7.938}, "sites": [["Sr", "4a", 0, 0.0293, 0], ["Sr", "4a", 0, 0.2027, 0.3264], ["Mg", "4a", 0, 0.4051, 0.1545], ["Sb", "4a", 0, 0.1713, 0.7423], ["Sb", "4a", 0, 0.4364, 0.7891]], "relaxed_in": "r²SCAN+rVV10", "starting_structure": "a calculated one, made by putting other elements into a structure from the Materials Project or the Crystallography Open Database and relaxing it with the learned potential PET-OMat"}, "values": {"host_band_gap_eV": 1.36, "stable_charges": [1, 0], "transition_levels": [{"charges": "+1/0", "above_valence_band_eV": 1.34, "below_conduction_band_eV": 0.02, "kind": "shallow donor"}]}, "ground_state": {"method": "r²SCAN+rVV10", "program": "our DFT code", "energy_above_hull_meV_per_atom": 0, "magnetic_order": "none"}, "notes_on_the_results": {"notes": ["VASP then ran HSE06 on three of the defect's structures and on the perfect cell, with the atoms held. Those are the states that were stable in r²SCAN or might become so, and the hybrid hasn't tested any other charge. The valence-band top is the perfect cell's highest level, moved by r²SCAN's step from its k-point to the true top, and the gap of 1.4 eV is HSE06's by our DFT code. These values leave out spin–orbit coupling, which narrows the ground state's gap by 0.16 eV.", "As the Fermi level rises through the gap, the defect's charge goes from +1 to 0. (+1/0) is shallow: no deeper state of its electron was found, and a hydrogen-like model with a calculated band mass of 0.31 free-electron masses binds it by roughly 0.021 eV. No negative state was found to be stable in the gap (though the crossing (+1/−1) lies only 0.24 eV inside the conduction band).", "Counting from the valence-band top, the study from r²SCAN+rVV10's energies, in the same gap, has (+1/0) shallow, about 0.021 eV from the conduction-band bottom by a hydrogen-like model.", "At a charge of +1, it has 4 Sb at 2.73 to 2.88 Å, where Mg had 4 Sb at 2.83 to 3.02 Å."], "on_the_method": {"known_error": "Twenty donors' levels were 0.13 eV from measured ones on average, but the eight deeper than 0.1 eV were 0.3 off and the worst 1.2."}}, "run_times": {"this_property": ["Our DFT code, r²SCAN single point, 2 runs (10 atoms): 13 s (36 k-points) and 25 s (144 k-points) on 4 vCPUs (AMD EPYC).", "Our DFT code, r²SCAN single point with band energies, 3 runs (10 atoms, 36 k-points): from 17 s (bands at 11 k-points) to 43 s (bands at 62 k-points) on 4 vCPUs (AMD EPYC), summing to 80 s.", "Our DFT code, HSE06 single point with band energies (10 atoms, 48 k-points, bands at 2 k-points): 97 s on 16 vCPUs (Intel Xeon).", "Our DFT code, r²SCAN single point with band energies (10 atoms, 72 k-points, bands at 4 k-points): 14 s on 4 vCPUs (Intel Xeon).", "Our DFT code, r²SCAN DFPT Γ-point phonons, permittivity and Born charges with their ground state (10 atoms, 80 k-points, 270-point k-mesh for the density and further k-points of its own for the field's response): 3.3 min on 16 vCPUs (Intel Xeon).", "pydefect, finite-size charge corrections, 12 runs: 2 to 3 s each on 4 vCPUs (Intel Xeon), summing to 33 s.", "Its runs, timed or not, include those on the perfect crystal, and the semilocal search for the defect's structures."]}}